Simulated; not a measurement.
{"title": "A matched pair for the selective deposition of Ru: RuCp₂, with no inhibitor, on Ru(0001) and on SiOCH", "precursor": "RuCp₂ [bis(cyclopentadienyl)ruthenium]", "co-reactant": "H₂ [hydrogen]", "series": ["Selective deposition: each precursor, with no inhibitor, on two surfaces. The first is bare Ru(0001), and the second is methylated amorphous SiO₂ (a model of SiOCH), with 2.8 Si–CH₃ and 1.4 OH per nm²", "Selective deposition: RuCp₂ [bis(cyclopentadienyl)ruthenium], with no inhibitor, on two surfaces. The first is bare Ru(0001), and the second is each member in turn"], "method": "Plane-wave PAW DFT, on periodic slabs. Learned potentials quenched any glass and proposed the poses and paths, and r²SCAN+rVV10 refined the lowest, so it gives the structures, bond lengths and charges. The other functionals' energies are single points on those structures, with hybrids only where the slab has a gap. A lower pose or path may exist, and only a few sorts of first reaction were searched.", "known_errors": "Such calculations failed our test of whether they predict a measured selectivity. A kinetic rule, which we fixed beforehand, turned their energies into a call of growth on one surface, on the other, or with no selectivity. It was right for 22 of 50 published cases (44%), where always saying “no selectivity” is right for 25. Of the 25 selective cases it got 6 and had 3 backwards, and it called 9 of the other 25 selective. Where all the functionals agreed it was right for 19 of 38. On 24 further cases it got 11, as does that same guess. This tests the slabs, the energies and that rule together, and says nothing of any one energy's accuracy. The simpler comparisons of rates that are given here weren't tested themselves, and neither they nor the methods' agreement should be read as a forecast of whether or where a film grows. Each surface is one small, ideal patch, which is taken to stay as it is. A rate is that of the most reactive site that was found, however scarce, so a face with few such sites can seem as reactive as one with many. Steps, grain boundaries, dirt, later reactions, the precursor's decomposition in the gas and the growth of nuclei are left out, so a ratio of first steps' rates isn't a film's selectivity. This method's transition states missed our check against measurements: r²SCAN+rVV10 put 18 of 19, mostly of small molecules on silicon and metals, lower against the gas than experiments do, and was off by 0.38 eV on average (76% of their mean size, or 3.7 decades in a rate at 250 °C), and rev-vdW-DF2 by 0.30 eV (59%). A second check judged r²SCAN+rVV10's mean errors by pass marks that we fixed beforehand. Its measurements are mostly of small molecules, and its desorptions mostly of weakly bound ones, near 200 K. The 55 free-energy barriers to desorption from metals were 22% off, mostly too high, which passes, but is no better than guessing one value for all (rev-vdW-DF2 was 30% off, mostly too low, and misses). Without Au and Ag r²SCAN+rVV10's error is 32%, which would miss. The 31 on bare oxides and graphite were 18% off, which passes (rev-vdW-DF2 was 29% off, and misses). The 20 prefactors of desorption were 1.5 decades off, mostly too high, which only just passes, but is no better than guessing one value for all. The 16 free-energy barriers to a first reaction on metals were 26% off, mostly too low, which misses (rev-vdW-DF2 was 26% off, mostly too low, and misses). The 14 free-energy barriers to a layer's decomposition on metals were 51% off, mostly too high, which misses, and is no better than guessing one value for all (rev-vdW-DF2 was 50% off, and misses). The worst was four times too high, in a perfect layer that left its fragments no free site, and 3 more layers gave no value. The 10 chances that a precursor reacts at a collision were 4.2 decades off, too high in 8, which misses, and is no better than guessing one value for all (rev-vdW-DF2 was 4.0 decades off, too high in 8, and misses). About half of those references are our estimates from the dose that saturates a face, whereas the calculation is for its best site. The 12 chances that H₂ or CH₄ reacts at a collision with a metal were 1.6 decades off, too high in 12, which passes (rev-vdW-DF2 was 1.0 decades off, too high in 10, and passes). The 43 full layers' densities were 27% off, which misses. On metals the outcome was right for 42 of 43 molecules that react on heating, and 18 of 27 that leave whole, which misses. Another 5 of its slowest cases hadn't ended. No rate was checked for a precursor of Mo, Ru or Hf, on a native oxide, or for any precursor on a layer. The SiOCH slab may not be in its lowest form. ", "definitions": "Energies are electronic ones, in eV, with no zero-point term. A binding energy, a top and a reaction energy count from the surface and the molecule apart, and are negative where they lie lower. A reaction's top is its highest saddle, or what stands in for one, and its products may lie higher still. Its barrier is that top above the whole molecule's bound state, as it's given. No barrier was searched between that state and the gas or a path's start, so the desorption barrier is taken as the binding's size. A reaction's values are those of the site where its path was followed, and its product may lie lower at another. A table of the fastest reaction's rates takes each method's own fastest at each temperature. A star marks what is bound to the surface, and ·H a molecule or ligand that has taken up a hydrogen.", "rates": {"about": "Rates are by transition-state theory, from each named method's energies on r²SCAN+rVV10's structures, with a value for each temperature. The spread is the range of the methods' logarithms. rev-vdW-DF2 and optB88-vdW are close kin, so their agreement shows little. Gases are ideal, with their translation, rigid rotation, symmetry number and spin. Calculated vibrations are r²SCAN+rVV10's harmonic ones, of the whole molecule and of the surface's light atoms that it engages. A small imaginary one counts as real, and any under 50 cm⁻¹ is raised to that. Estimated vibrations come from a rule of ours, which turns a gas's rigid motions into soft vibrations and is fitted to calculated ones, so their prefactors are only typical ones. On 919 calculated states, most of them outside that fit, it misses the free energy's thermal part by 12% on average (about 13-fold in a rate at 280 °C), and by far more with bulky ligands, so it's shifted to match a like calculated state where there is one. Where H₂ meets a precursor's fragment, the estimate for a top or an added product is instead the median of the like calculated ones, which misses those by 7% on average. Every site is taken to cover 0.2 nm², to match the calculated one, to ignore its neighbours and to trap each molecule that strikes it while it's empty. Desorption follows from that by detailed balance. “At once” marks a constant over kT/h, about 10¹³ s⁻¹, where this theory fails and no spread is given. A reaction's rate is how fast an unreacted site is converted for good, if that were its only reaction. A product can fall back until its by-product leaves, or until a further step uses it up, which is assumed to take a second. Only the time that a site spends unreacted is counted, so a rate can exceed that step's. An H atom that splits off an arriving molecule on a metal is assumed not to return. The rate includes the wait for a molecule, so it can't exceed the collisions, and methods that all reach that limit may still differ on the barrier. Tunnelling, other conformers and a weakly bound molecule's free gliding are left out, so the spread isn't the whole error. These are single steps on an ideal face, and not rates of growth.", "celsius": [150, 250, 350], "pressures_Pa": {"precursor": 10, "co-reactant": 100}}, "surfaces": {"Ru(0001)": {"is": "bare Ru(0001)", "work_function_eV": {"r²SCAN+rVV10": 5.15}}, "SiOCH": {"is": "methylated amorphous SiO₂ (a model of SiOCH), with 2.8 Si–CH₃ and 1.4 OH per nm²", "note": "This is one patch of 1.5 nm² of one glass, whose sites differ from each other and from other patches'. It has strained small rings, and hollows about 5 Å deep. Its methyls are all on top, where a real low-k film also has them inside, and often pores.", "slab's_band_edges_from_the_vacuum_eV": {"r²SCAN+rVV10": {"highest_filled": -7.73, "lowest_empty": -1.43}, "HSE06-D3(BJ)": {"highest_filled": -8.57, "lowest_empty": -1.24}}}}, "precursor_on_the_clean_surfaces": {"Ru(0001)": {"cell": "1.01 nm², 64 atoms before the gas, 3×3 k-points and 510 eV", "doubts": ["Some of these results are doubtful; see the notes after them."], "whole_molecule": {"shortest_distances_Å": {"its Ru to the face's Ru": 2.47, "its C to the face's Ru": 2.13}, "its_most_stretched_bond": "Ru–C, by 111%", "bader_charge_of_the_bound_molecule_e": -0.47, "binding_energy_eV": {"r²SCAN+rVV10": -2.71, "rev-vdW-DF2": -2.33, "optB88-vdW": -2.21, "spread": "0.50 eV (18%)"}, "vibrations": "calculated"}, "fastest_reaction_by_r²SCAN+rVV10_at_250_C": {"equation": "RuCp₂ → C₁₀H₉Ru* + H*, by C–H scission", "doubts": ["Some of these results are doubtful; see the notes after them."], "sort": "scission of one of its C–H bonds", "lengths_at_its_top_Å": {"C–H, parting": 1.55}, "bader_charge_of_the_gas's_atoms_at_its_end_e": -0.76, "vibrations": "calculated", "log10_prefactor_per_second_at_250_C": 12.5, "notes_on_the_results": {"doubts": ["By r²SCAN+rVV10 at 250 °C its H could return within a second, so its rate holds only if that H is carried off."]}}, "log10_rate_of_the_fastest_reaction_per_site_per_second": {"r²SCAN+rVV10": [4.2, 4.2, 4.1], "rev-vdW-DF2": [4.2, 4.2, 4.1], "optB88-vdW": [4.2, 4.2, 4.1], "spread": [0.0, 0.0, 0.0]}, "notes_on_the_results": {"doubts": ["The bound molecule comes within 2.9 Å of its periodic image, so its energy includes that contact.", "The bound molecule has a bond far longer than in the gas (Ru–C, by 111%), so it's only loosely called whole. Its binding, and the barriers that count from it, are those of a molecule that has already opened or partly come apart."]}}}, "co_reactant_on_the_clean_surface": {"Ru(0001)": {"cell": "1.01 nm², 64 atoms before the gas, 3×3 k-points and 510 eV", "doubts": ["Some of these results are doubtful; see the notes after them."], "whole_molecule": {"shortest_distances_Å": {"its H to the face's Ru": 1.7}, "its_most_stretched_bond": "H–H, by 28%", "bader_charge_of_the_bound_molecule_e": -0.07, "binding_energy_eV": {"r²SCAN+rVV10": -0.68, "rev-vdW-DF2": -0.51, "optB88-vdW": -0.43, "spread": "0.25 eV (37%)"}, "vibrations": "calculated", "desorption": {"log10_prefactor_per_second_at_250_C": 14.7, "log10_rate_constant_per_second": {"r²SCAN+rVV10": [7.1, 8.5, 9.5], "rev-vdW-DF2": [9.1, 10.2, 10.9], "optB88-vdW": [10.1, 11.0, 11.6], "spread": [3.0, 2.5, 2.1]}}}, "fastest_reaction_by_r²SCAN+rVV10_at_250_C": {"equation": "H₂ → H* + H*", "doubts": ["Some of these results are doubtful; see the notes after them."], "sort": "scission of its H–H bond", "lengths_at_its_top_Å": {"H–H, parting": 1.17}, "bader_charge_of_the_gas's_atoms_at_its_end_e": -0.56, "barrier_eV": {"r²SCAN+rVV10": 0.02, "rev-vdW-DF2": 0.03, "optB88-vdW": 0.04, "spread": "0.02 eV"}, "top_eV": {"r²SCAN+rVV10": -0.66, "rev-vdW-DF2": -0.48, "optB88-vdW": -0.38, "spread": "0.28 eV (42%)"}, "reaction_energy_eV": {"r²SCAN+rVV10": -1.38, "rev-vdW-DF2": -1.17, "optB88-vdW": -1.04, "spread": "0.34 eV (25%)"}, "vibrations": "calculated", "notes_on_the_results": {"doubts": ["By r²SCAN+rVV10 at 250 °C its H could return within a second, so its rate holds only if that H is carried off."]}}, "log10_rate_of_the_fastest_reaction_per_site_per_second": {"r²SCAN+rVV10": [6.3, 6.2, 6.2], "rev-vdW-DF2": [6.3, 6.2, 6.2], "optB88-vdW": [6.3, 6.2, 6.2], "spread": [0.0, 0.0, 0.0]}, "notes_on_the_results": {"doubts": ["The bound molecule has a bond far longer than in the gas (H–H, by 28%), so it's only loosely called whole."]}}}, "co_reactant_on_what_the_precursor_leaves_at_250_C": {"SiOCH": {"the_fragment": "It's the product of O–H* + RuCp₂ → O–Ru(C₅H₅)* + CpH. The fragment is taken as given. An atom that is called the face's may be the fragment's.", "whole_molecule": {"shortest_distances_Å": {"its H to the face's Ru": 1.73}, "its_most_stretched_bond": "H–H, by 15%", "bader_charge_of_the_bound_molecule_e": -0.02, "binding_energy_eV": {"r²SCAN+rVV10": -0.5, "rev-vdW-DF2": -0.4, "optB88-vdW": -0.35, "HSE06-D3(BJ)": -0.51, "ωB97M-V": -0.46, "spread": "0.16 eV (32%)"}, "vibrations": "calculated", "desorption": {"log10_prefactor_per_second_at_250_C": 15.3, "log10_rate_constant_per_second": {"r²SCAN+rVV10": [10.5, 11.5, 12.1], "rev-vdW-DF2": [11.8, 12.5, 12.9], "optB88-vdW": [12.3, 12.9, "at once"], "HSE06-D3(BJ)": [10.5, 11.4, 12.0], "ωB97M-V": [11.1, 11.9, 12.4], "spread": [1.8, 1.5, null]}}}, "fastest_reaction_by_r²SCAN+rVV10_at_250_C": {"equation": "Ru(C₅H₅)* + H₂ → RuH* + CpH", "doubts": ["Some of these results are doubtful; see the notes after them."], "sort": "transfer of its hydrogen to the fragment's C₅H₅", "lengths_at_its_top_Å": {"H–H, parting": 3.0, "H–C, forming": 1.1, "Ru–H, forming": 1.58}, "barrier_eV": {"r²SCAN+rVV10": 1.45, "rev-vdW-DF2": 1.4, "optB88-vdW": 1.35, "HSE06-D3(BJ)": 1.57, "ωB97M-V": 1.69, "spread": "0.34 eV (23%)"}, "top_eV": {"r²SCAN+rVV10": 0.94, "rev-vdW-DF2": 1.0, "optB88-vdW": 1.0, "HSE06-D3(BJ)": 1.06, "ωB97M-V": 1.24, "spread": "0.30 eV (32%)"}, "reaction_energy_with_the_by_product_in_the_gas_eV": {"r²SCAN+rVV10": 2.9, "rev-vdW-DF2": 3.21, "optB88-vdW": 3.18, "HSE06-D3(BJ)": 2.79, "ωB97M-V": 2.78, "spread": "0.43 eV (15%)"}, "desorption_barrier_of_the_by_product_eV": {"r²SCAN+rVV10": 3.04, "rev-vdW-DF2": 3.29, "optB88-vdW": 3.26, "HSE06-D3(BJ)": 2.86, "ωB97M-V": 2.65, "spread": "0.64 eV (21%)"}, "vibrations": "calculated and estimated", "log10_prefactor_per_second_at_250_C": 12.9, "notes_on_the_results": {"doubts": ["By r²SCAN+rVV10 at 250 °C its product mostly falls back, so its rate rests on the assumed further step, and would be higher if that is quicker.", "Another proposed path, which might be lower, came to nothing in DFT.", "The total spin changes on its way, and that crossing wasn't calculated."]}}, "log10_rate_of_the_fastest_reaction_per_site_per_second": {"r²SCAN+rVV10": [-9.4, -9.5, -9.7], "rev-vdW-DF2": [-10.0, -10.0, -10.1], "optB88-vdW": [-10.1, -10.1, -10.2], "HSE06-D3(BJ)": [-10.3, -10.2, -10.2], "ωB97M-V": [-12.3, -11.7, -11.4], "spread": [2.9, 2.2, 1.7]}, "other_reactions": [{"equation": "Ru(C₅H₅)* + H₂ → RuH(C₅H₅)* + H*, with that H on an atom that held the fragment", "doubts": ["Some of these results are doubtful; see the notes after them."], "r²SCAN+rVV10": {"top_eV": 0.48, "reaction_energy_eV": 0.17}, "notes_on_the_results": {"doubts": ["At 250 °C its product mostly falls back.", "Its reaction energy is that of a lower form of the product, to which no way was calculated."]}}]}}, "comparison": {"about": "These are calculated steps on ideal slabs, and no forecast of whether or where a film grows, even where the methods agree. A rule that we built on such steps called 22 of 50 published cases of selective deposition rightly (44%), where always saying “no selectivity” gets 25. What follows comes from the same states as the rates above. The precursor's uptake is how often an empty site gains it for at least a second. Where the bound molecule stays that long, every collision is assumed to count, less any that a calculated saddle before that state turns back. Otherwise it's the collisions times the chance of its likeliest reaction that leaves its central atom there. It has a range where a product can fall back or carry that atom off, or where the whole molecule, if it ignored its neighbours, would fill most sites but leaves within a second, as the further step that uses that state up takes a second or no time. Where r²SCAN+rVV10 has a by-product leave within that second, its calculated exit is the further step, and gives no range.", "log10_of_the_precursor's_uptake_on_Ru(0001)_over_that_on_SiOCH": {"r²SCAN+rVV10": [23.9, 19.2, 16.1], "rev-vdW-DF2": [22.7, 18.3, 15.5], "optB88-vdW": [19.1, 15.3, 12.9], "spread": [4.8, 3.9, 3.2]}, "at_250_C": "By r²SCAN+rVV10, on Ru(0001) the precursor binds by 2.7 eV and stays, and is assumed to be taken up at every collision, which is an upper limit, as any barrier on its way in is left out. On Ru(0001) its bound state already has a bond far longer than in the gas, and so is partly reacted. On SiOCH the precursor is taken up by reacting (O–H* + RuCp₂ → O–Ru(C₅H₅)* + CpH), at under 10^-10 s⁻¹. On SiOCH that reaction may have an easier way than the one that is given, so the rate may be too low. Its calculated uptake is at least tenfold faster on Ru(0001) by all 3 methods."}}